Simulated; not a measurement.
{"formula": "FrH2Cl", "space_group": "Pmmn", "property": "spin–orbit splittings at the band edges", "method": {"name": "r²SCAN with spin–orbit coupling", "program": "dft", "known_error": "In our tests on 11 semiconductors with no atom heavier than tellurium, r²SCAN's split-off energies were typically 5% under the measured ones (in Carrier and Wei, arXiv:cond-mat/0403409), while its gaps are usually too narrow, and its spin splittings have had only one test against measurement (Sakano et al., arXiv:1205.3005)."}, "notes": ["The bands, and so the gap, were made self-consistent with spin–orbit coupling, with no atom moved.", "The crystal has an inversion, which with time reversal keeps every level twofold, so no band's spins are split.", "Coordinates of k are in the reciprocal axes of the conventional cell.", "The remaining notes are on the crystal's structure and ground state.", "Nearly all the compounds of Fr from which the hull is built are copies of like elements' compounds, so a missing competing phase is likelier than usual.", "The gap in r²SCAN+rVV10 is typically 20 to 30% too narrow, by our tests."], "structure": {"origin_choice": 2, "cell": {"a": 4.999, "b": 5.098, "c": 7.715}, "sites": [["Fr", "2a", 0.25, 0.25, 0.2222], ["H", "4f", 0.6754, 0.25, 0.5263], ["Cl", "2a", 0.25, 0.25, 0.7714]], "relaxed_in": "r²SCAN+rVV10", "starting_structure": "a guess, made by putting other elements into another crystal's structure, with its cell estimated from like compounds, by learned potentials and a fit to DFT's volumes"}, "values": {"r²SCAN_gap_without_the_coupling_eV": 5.57, "r²SCAN_gap_with_the_coupling_eV": 5.48, "valence_top_at": "zone-boundary point k = (0.5, 0.5, 0)", "conduction_bottom_at": "zone-boundary point k = (0, 0, 0.5)", "valence_spin_splitting_meV": 0, "valence_spin_splitting_coefficient_α_eV_Å": 0, "conduction_spin_splitting_meV": 0, "conduction_spin_splitting_coefficient_α_eV_Å": 0}, "ground_state": {"method": "r²SCAN+rVV10", "program": "dft", "energy_above_hull_meV_per_atom": 40, "magnetic_order": "none"}, "notes_on_the_results": {"notes": ["Without the coupling, neither edge is a threefold level that lies clear of the other bands, so no split-off energy is given."]}, "run_times": {"this_property": ["r²SCAN single point, 2 runs (8 atoms): 5 s (75 k-points) and 9 s (192 k-points) on 4 vCPUs (Intel Xeon).", "r²SCAN single point with band energies, 4 runs (8 atoms, 75 k-points): from 5 s (bands at 7 k-points) to 10 s (bands at 87 k-points) on 4 vCPUs (Intel Xeon), summing to 28 s.", "r²SCAN+SOC single point with band energies (8 atoms, 75 k-points, with a search for the band edges over many further k-points): 2.2 min on 16 vCPUs (Intel Xeon).", "Together these used 38 vCPU-minutes."]}}